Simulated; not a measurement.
{"formula": "Sr2Pt3In4", "space_group": "P-62m", "property": "surface energy and work function", "of": {"face": "(1 1 -2 0)", "terminations": ["2 In, with 2 Sr at 0.16 Å beneath it as cut", "Sr2In, with 2 In at 0.08 Å beneath it as cut"]}, "method": {"name": "r²SCAN on a slab", "program": "dft", "known_error": "In our r²SCAN tests, work functions were 0.2 eV too low on average and up to 0.7 (37 faces of 16 crystals), and five elements' mean surface energies within 21% of measurement; compounds' are untested."}, "notes": ["The surface stress is rough: in our test on one face of a metal, it went from 0.8 to 1.9 N/m with the mesh and the thickness.", "The cut breaks 20.7 Sr–In (3.41 to 3.71 Å), 7.8 Sr–Pt (2.94 to 3.54 Å), 6.0 Pt–In (2.67 to 2.79 Å) and 3.5 In–In (3.16 Å) bonds per nm², for the two new faces together.", "The slab's two sides differ, so its energy and stress are their means, and any pair of numbers is in the order of the terminations.", "The slab is bare and stoichiometric. A learned potential (PET-OMat) chose its cut and starting positions, from which r²SCAN relaxed it, with its middle held. A reconstruction may have been missed, and no other thickness was tried.", "The values leave out spin–orbit coupling."], "values": {"mean_surface_energy_J_per_m2": 0.9, "work_function_eV": [3.36, 3.03], "mean_tensile_surface_stress_averaged_over_directions_N_per_m": 0.8, "outer_atoms_move_out_from_slab_middle_A": [{"In": -0.07}, {"In": -0.17, "Sr": -0.34}]}, "structure": {"cell": {"a": 14.725, "c": 4.544}, "sites": [["Sr", "2c", "1/3", "2/3", 0], ["Sr", "3f", 0.4482, 0, 0], ["Sr", "3g", 0.8131, 0, 0.5], ["Pt", "3f", 0.1815, 0, 0], ["Pt", "3f", 0.6476, 0, 0], ["Pt", "6k", 0.1698, 0.4823, 0.5], ["In", "1a", 0, 0, 0], ["In", "3g", 0.2772, 0, 0.5], ["In", "6j", 0.1839, 0.3793, 0], ["In", "6k", 0.1245, 0.645, 0.5]], "relaxed_in": "r²SCAN", "starting_structure": "a calculated one from the Materials Project", "slab": {"atoms": 72, "thickness_A": 14.7, "surface_cell": {"a": 4.54, "b": 25.51, "gamma": 90.0}}}, "ground_state": {"method": "r²SCAN", "program": "dft", "energy_above_hull_meV_per_atom": 0, "magnetic_order": "none"}, "notes_on_the_results": {"notes": ["Another cut of this face gives 0.95 J/m², as the mean of its two sides."]}, "run_times": {"this_property": ["The learned potential PET-OMat, first guess at the structure, which DFT may not use (36 atoms): 9 s on 4 vCPUs (Intel Xeon).", "The learned potential PET-OMat, screening and relaxations of candidate slabs, 4 runs (at most 112 atoms): from 58 s (1 face) to 3.9 min (7 faces) on 16 vCPUs, summing to 7.3 min.", "r²SCAN relaxation in a fixed cell (36 atoms, 24 k-points, cell with vacuum, 5 steps): 3.2 min on 4 vCPUs (Intel Xeon 6975P-C).", "r²SCAN relaxation in a fixed cell, 4 runs (cell with vacuum): from 4.6 min (72 atoms, 16 k-points, 5 steps) to 11 min (108 atoms, 8 k-points, 5 steps) on 16 vCPUs (Intel Xeon), summing to 31 min.", "r²SCAN single point, 3 runs (36 atoms): from 2.5 min (48 k-points, cell with vacuum) to 6.7 min (336 k-points) on 4 vCPUs, summing to 12 min.", "r²SCAN single point (36 atoms, 288 k-points): 9 s on one H100 GPU.", "r²SCAN single point, 4 runs (cell with vacuum): from 5.0 min (72 atoms, 36 k-points) to 17 min (108 atoms, 24 k-points) on 16 vCPUs (Intel Xeon), summing to 41 min.", "Together these used 22 vCPU-hours and 9 s of an H100.", "These runs were for 5 cuts of its faces together."]}}